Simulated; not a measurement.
{"formula": "CaPtO3", "space_group": "Cmcm", "property": "relaxed structure and ground state", "method": {"name": "PBE", "program": "dft", "in_general": "The crystal is relaxed with density functional theory in a plane-wave PAW code, using PBE, a GGA functional, with spin. DFT starts from a learned potential's guess (PET-MAD or PET-OMat) where that lies near the starting structure, and from the starting structure too where the guess goes far. A few collinear magnetic orders are tried wherever a moment survives, and the relaxation keeps the starting symmetry unless such an order lowers it. All this is at 0 K, for perfectly ordered crystals, without zero-point energy, spin–orbit coupling, a Hubbard U or long-range dispersion forces."}, "structure": {"cell": {"a": 3.179, "b": 9.987, "c": 7.417}, "sites": [["Ca", "4c", 0, 0.2513, 0.25], ["Pt", "4a", 0, 0, 0], ["O", "4c", 0, 0.9162, 0.25], ["O", "8f", 0, 0.3723, 0.5463]], "relaxed_in": "PBE", "starting_structure": "a measured one from the Crystallography Open Database", "before_relaxation": {"space_group": "Cmcm", "cell": {"a": 3.126, "b": 9.92, "c": 7.351}, "sites": [["Ca", "4c", 0, 0.25, 0.25], ["Pt", "4a", 0, 0, 0], ["O", "4c", 0, 0.9253, 0.25], ["O", "8f", 0, 0.377, 0.5451]]}}, "values": {"volume_Å3_per_atom": 11.78, "density_g_per_cm3": 7.99, "formation_energy_eV_per_atom": -1.578, "band_gap_eV": 1.19, "least_direct_gap_eV": 1.3, "magnetic_order": "none"}, "measured": ["Measured at an unlisted temperature: a = 3.126 Å, b = 9.920 Å and c = 7.351 Å (Ohgushi et al., Physics and Chemistry of Minerals, 2008; COD 9010961). That crystal was made under high pressure. The relaxed volume is 3.3% larger. In the measured cell, the relaxed fractional coordinates put every atom within 0.09 Å of its measured place."], "notes_on_the_results": {"notes": ["Relaxed CaPtO₃: space group Cmcm, 10 atoms in the primitive cell, 11.78 Å³ per atom, 7.99 g/cm³", "Neighbours: Ca has 8 O (2 at 2.29, 2 at 2.51 and 4 at 2.52 Å). Pt has 6 O (2 at 2.03 and 4 at 2.07 Å) [PtO₆ octahedron, angles 79 to 101°]. O1 has 2 Pt at 2.03 Å (131° apart) and 2 Ca at 2.29 Å. O2 has 2 Pt at 2.07 Å (101° apart) and 3 Ca (1 at 2.51 and 2 at 2.52 Å). The shortest Ca–Pt distance is 3.12 Å, Ca–Ca 3.18 Å and Pt–Pt 3.18 Å.", "Formation energy: −1.578 eV per atom, from fcc Ca (space group Fm-3m), fcc Pt (space group Fm-3m) and O₂ molecules.", "Magnetism: no moments survive from a start with parallel spins.", "Band gap (PBE): 1.19 eV, indirect, from a point near k = (0.45, 1, 0) to a point near k = (0.34, 1, 0.31). The least direct gap is 1.30 eV, at a point near k = (0.37, 1, 0). Here k is in the reciprocal axes of the conventional cell."]}, "run_times": {"this_calculation": ["PBE single point, 2 runs (10 atoms): 6 s (96 k-points, spin-polarised) and 7 s (324 k-points) on 4 vCPUs (AMD EPYC).", "PBE relaxation (10 atoms, 96 k-points, 6 steps): 6 s on 4 vCPUs (AMD EPYC).", "PBE single point with band energies, 2 runs (10 atoms, 96 k-points): 4 s (bands at 24 k-points) and 9 s (bands at 101 k-points) on 4 vCPUs (AMD EPYC).", "Together these used 2.1 vCPU-minutes."]}}